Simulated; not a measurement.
{"formula": "K3Mn2O8", "space_group": "C2/m", "property": "relaxed structure and formation energy", "method": {"name": "r²SCAN+U (U = 1.7 eV on Mn)", "program": "dft", "known_error": "On oxides and halides with a U in our tests, it missed measured formation enthalpies by 0.03 eV per atom and volumes by 1% on average. Its competing phases and elements may have used any of our builds. Put on one zero, their energies agreed within 0.13 meV per atom in nine of ten, but about one magnetic run in fifty ended in another state."}, "notes": ["The hull is built from a list of measured and predicted phases of these elements, in the same method. Most of those were relaxed by a learned potential and then loosely by DFT, which in a few left the potential's cell as it was.", "The energies of the metals with a U, and of O₂, F₂ and Cl₂, each have a shift that is fitted to measured formation enthalpies.", "The states at the Fermi level are averaged over about 0.1 eV.", "A label such as K1 counts that element's sites, in the structure's order.", "The formation energy is relative to bcc K, Mn's fitted energy and O₂'s fitted energy.", "Our list of phases has no other structure of this formula, so none was compared.", "r²SCAN+U can choose the wrong magnetic order, or give one to a crystal that really has none."], "caution": "Some of these results are doubtful; see the notes after them.", "structure": {"cell": {"a": 9.91, "b": 5.726, "c": 7.779, "beta": 114.91}, "sites": [["K", "2a", 0, 0, 0], ["K", "4i", 0.2041, 0, 0.6108], ["Mn", "4i", 0.4084, 0, 0.2231], ["O", "4i", 0.28, 0, 0.3003], ["O", "4i", 0.3316, 0, 0.9948], ["O", "8j", 0.0115, 0.2703, 0.3015]], "relaxed_in": "r²SCAN+U (U = 1.7 eV on Mn)", "before_relaxation": {"source": "a calculated one from the Materials Project", "space_group": "P2_1/m", "cell": {"a": 7.97, "b": 5.875, "c": 9.937, "beta": 111.5}, "sites": [["K", "2e", 0.1475, 0.25, 0.0416], ["K", "2e", 0.332, 0.25, 0.4537], ["K", "2e", 0.7955, 0.25, 0.2871], ["Mn", "2e", 0.5527, 0.25, 0.8496], ["Mn", "2e", 0.9249, 0.25, 0.6645], ["O", "2e", 0.0743, 0.25, 0.5854], ["O", "2e", 0.4028, 0.25, 0.9232], ["O", "2e", 0.7201, 0.25, 0.5353], ["O", "2e", 0.7534, 0.25, 0.9755], ["O", "4f", 0.0502, 0.5204, 0.2323], ["O", "4f", 0.4716, 0.5242, 0.2507]]}}, "values": {"formation_energy_eV_per_atom": -1.554, "energy_above_hull_meV_per_atom": 41, "band_gap_eV": 0.0, "states_at_fermi_level_per_eV_per_atom": 0.29, "unenhanced_sommerfeld_coefficient_mJ_per_K2_per_mol_of_atoms": 0.7, "density_g_per_cm3": 2.95, "volume_Å3_per_atom": 15.4, "magnetic_order": "ferromagnetic", "kind_of_order_is_decided_in_this_method": false, "net_moment_μB_per_formula_unit": 1.0, "dimensions_of_bonding": 3, "is_polar": false, "nearest_neighbours_Å": {"Mn–O": 1.61, "K–O": 2.71}, "neighbours": {"K1": "12 O (6 at 2.77, 2 at 3.30 and 4 at 3.31 Å)", "K2": "10 O at 2.71 to 2.94 Å", "Mn": "4 O (1 at 1.61 and 3 at 1.62 Å) [MnO₄ tetrahedron]", "O1": "1 Mn at 1.62 Å and 4 K (1 at 2.77, 1 at 2.82 and 2 at 2.93 Å)", "O2": "1 Mn at 1.61 Å and 4 K (1 at 2.71, 1 at 3.30 and 2 at 3.31 Å)", "O3": "1 Mn at 1.62 Å and 4 K at 2.77 to 2.94 Å"}, "shortest_distances_of_other_pairs_Å": {"K–Mn": 3.5, "K–K": 3.65, "Mn–Mn": 3.91}, "lowest_mixture_of_other_formulas": [{"formula": "K2Mn3O7", "space_group": "P-1", "share_of_atoms": 0.615, "formation_energy_eV_per_atom": -1.939, "structure_is_by_analogy": true}, {"formula": "KO2", "space_group": "Immm", "share_of_atoms": 0.385, "formation_energy_eV_per_atom": -1.043, "structure_is_by_analogy": true}], "energy_above_that_mixture_meV_per_atom": 41}, "notes_on_the_results": {"notes": ["DFT reaches this structure both by itself and after a learned potential has taken the relaxation's first steps. No distortion of lower symmetry was looked for, except any that an order of spins or orbitals brings, so the crystal may be unstable against one.", "The crystal's structure is within 0.1 Å of space group R-3m.", "The crystal's relaxation began in space group P2_1/m with 26 atoms in the primitive cell, and ended within 0.03 Å of the higher symmetry of space group C2/m.", "The relaxed crystal is itself among the listed phases, one from the Materials Project, and the Materials Project or the COD lists a sample in that entry's space group, which needn't be the relaxed crystal's.", "The magnetic order is undecided, since the lowest states are too close to rank with confidence.", "Occupations of the d shells' natural orbitals, out of 1 for each spin, with U = 1.7 eV on Mn: Mn, majority 0.79, 0.54, 0.52 × 2, 0.50 and minority 0.48 × 3, 0.45, 0.40.", "The electrons with a U may settle in several states, and this is the lowest that a search found in this cell.", "Its Fermi level lies about 0.3 eV above a gap of about 1.6 eV, with 1 electron between them for every 13 atoms.", "The crystal comes out as a metal with its U, which suits insulators: a U favours moments, and an order of charges or orbitals that would open a gap can be missed."]}, "run_times": {"relaxation_and_ground_state": ["The learned potential PET-OMat, first guess at the structure, which DFT may not use (26 atoms): 11 s on 4 vCPUs (Intel Xeon).", "r²SCAN+U single point, 2 runs (26 atoms, 24 k-points, spin-polarised): 12 to 14 s each on 16 vCPUs.", "r²SCAN+U single point, 5 runs (spin-polarised): from 15 s (26 atoms, 18 k-points, light settings) to 43 s (13 atoms, 486 k-points) on 4 vCPUs, summing to 2.2 min.", "r²SCAN+U search for the lowest filling of the orbitals, 3 runs (26 atoms, 9 k-points, spin-polarised, light settings): 19 s to 13 min each on 4 vCPUs, summing to 25 min.", "r²SCAN+U relaxation, 4 runs (26 atoms, spin-polarised): from 5 s (240 k-points, 2 steps) to 11 s (96 k-points, 8 steps) on one H100 GPU, summing to 28 s.", "r²SCAN+U relaxation, 2 runs (26 atoms): 67 s (100 k-points, 6 steps) and 2.0 min (36 k-points, spin-polarised, 5 steps) on 4 vCPUs (Intel Xeon 6975P-C).", "r²SCAN+U relaxation, 2 runs (52 atoms, spin-polarised): 2.2 min (120 k-points, 2 steps) and 3.4 min (60 k-points, 7 steps) on 16 vCPUs (AMD EPYC).", "r²SCAN+U single point, 25 runs (light settings): from 9 s (26 atoms, 72 k-points) to 89 s (52 atoms, 40 k-points, spin-polarised) on 16 vCPUs (AMD EPYC), summing to 13 min.", "r²SCAN+U single point, 6 runs (spin-polarised, light settings): from 68 s to 1.9 min (both of those: 52 atoms, 36 k-points) on 16 vCPUs (AMD EPYC), summing to 8.1 min.", "r²SCAN+U relaxation (26 atoms, 100 k-points, spin-polarised, 6 steps): 73 s on 16 vCPUs (AMD EPYC).", "r²SCAN+U relaxation (52 atoms, 48 k-points, spin-polarised, 11 steps): 21 min on 16 vCPUs (AMD EPYC).", "r²SCAN+U relaxation (52 atoms, 120 k-points, spin-polarised, 2 steps): 7.2 min on 32 vCPUs (AMD EPYC).", "r²SCAN+U single point with band energies (13 atoms, 486 k-points, bands at 300 k-points, spin-polarised): 4 s on one H100 GPU.", "r²SCAN+U single point with band energies (13 atoms, 486 k-points, bands at 43 k-points, spin-polarised): 54 s on 4 vCPUs (Intel Xeon 6975P-C).", "Together these used 19 vCPU-hours and 32 s of an H100."]}}